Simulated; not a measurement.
{"formula": "Ca3MgS4", "space_group": "P4/mmm", "property": "electronic permittivity and Born charges", "method": {"name": "HSE06 perturbation theory, with the ions held, on the structure from r²SCAN", "program": "dft", "known_error": "In our tests of HSE06 on 19 crystals without moments, the electronic permittivity was typically 2% from the measured one, and at worst 35% too low."}, "notes": ["The indices and the reflectance, at normal incidence, hold well below the gap and above the vibrations, and the polarisability is by Clausius and Mossotti's relation. A single permittivity is a mean over directions, and the single index and the reflectance follow from the mean electronic permittivity. The principal indices are listed lowest first, and the birefringence is their spread.", "Tensors have x along a and y in the plane of a and b, and a Born tensor is that of the atom at its site's listed position, with a row for each direction of the field. An element's sites are numbered in the structure's order.", "The structure's stability wasn't tested in HSE06.", "The remaining notes are on the crystal's structure and ground state.", "The gap in r²SCAN is typically 20 to 30% too narrow, by our tests."], "structure": {"cell": {"a": 3.965, "c": 11.123}, "sites": [["Ca", "1a", 0, 0, 0], ["Ca", "2h", 0.5, 0.5, 0.2559], ["Mg", "1b", 0, 0, 0.5], ["S", "1c", 0.5, 0.5, 0], ["S", "1d", 0.5, 0.5, 0.5], ["S", "2g", 0, 0, 0.2608]], "relaxed_in": "r²SCAN", "starting_structure": "a calculated one from the Alexandria database"}, "values": {"electronic_permittivity": 4.63, "refractive_index": 2.15, "principal_refractive_indices": [2.149, 2.153, 2.153], "birefringence": 0.004, "reflectance_below_the_gap": 0.133, "electronic_polarisability_Å3_per_formula_unit": 22.8, "electronic_permittivity_tensor": [[4.63, 0, 0], [0, 4.63, 0], [0, 0, 4.62]], "born_charges_e": [{"site": "Ca1", "mean": 2.35, "tensor": [[2.32, 0, 0], [0, 2.32, 0], [0, 0, 2.4]]}, {"site": "Ca2", "mean": 2.28, "tensor": [[2.28, 0, 0], [0, 2.28, 0], [0, 0, 2.29]]}, {"site": "Mg", "mean": 2.43, "tensor": [[2.48, 0, 0], [0, 2.48, 0], [0, 0, 2.35]]}, {"site": "S1", "mean": -2.33, "tensor": [[-2.34, 0, 0], [0, -2.34, 0], [0, 0, -2.3]]}, {"site": "S2", "mean": -2.41, "tensor": [[-2.46, 0, 0], [0, -2.46, 0], [0, 0, -2.3]]}, {"site": "S3", "mean": -2.31, "tensor": [[-2.28, 0, 0], [0, -2.28, 0], [0, 0, -2.37]]}]}, "ground_state": {"method": "r²SCAN", "program": "dft", "energy_above_hull_meV_per_atom": 42, "magnetic_order": "none"}, "run_times": {"this_property": ["HSE06 single point (8 atoms, 32 k-points): 12 s on 16 vCPUs (Intel Xeon).", "HSE06 DFPT permittivity and Born charges with their ground state (8 atoms, 32 k-points, 128-point k-mesh for the field's response in a reduced basis, 400-point k-mesh for the sum of the electric susceptibility, 18-point k-mesh for the exact exchange in that response): 11 min on 32 vCPUs (Intel Xeon).", "Together these used 6.1 vCPU-hours."]}}